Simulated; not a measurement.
{"formula": "CaMgPtGa", "space_group": "Cmc2_1", "property": "optical response and colour of a metal", "method": {"name": "r²SCAN", "program": "dft", "known_error": "In our tests on 21 metals, its reflectance near 633 nm missed the measured one by 4 percentage points in the median, but by 19 to 28 in copper, TiN and AuAl₂, and in an earlier test by 38 in VN."}, "notes": ["The spectrum is that of independent particles, without local fields or spin–orbit coupling. The free electrons' damping isn't calculated, but taken as 0.1 eV. The transitions between bands are smeared by 0.1 eV, and their lifetimes, which would smooth peaks and dips, are left out.", "A reflectance is a flat surface's at normal incidence, and the colour is that of its mirror reflection in daylight. They and ε are means over polarisations. The film is free-standing and has that mean ε, and the sunlight is AM1.5G. The sphere is far smaller than the wavelength, and a value for a range is a mean over photon energy. The dip is the lowest clear local minimum from 390 to 750 nm, and its place is only rough.", "The lowest plasmon is taken as the first energy at which ε₁ rises through zero with an ε₂ under 2, or under 5 if that zero is sharp. The strongest peak of energy loss can lie far higher. Over 8 eV ε₁ often grazes zero, so the plasmon can be many eV wide, and another zero could have counted. Its energy hasn't been tested against measurement."], "structure": {"cell": {"a": 4.285, "b": 10.18, "c": 7.557}, "sites": [["Ca", "4a", 0, 0.0645, 0], ["Mg", "4a", 0, 0.3477, 0.1795], ["Pt", "4a", 0, 0.2182, 0.4844], ["Ga", "4a", 0, 0.3403, 0.7917]], "relaxed_in": "r²SCAN", "starting_structure": "a calculated one from the Open Quantum Materials Database"}, "values": {"unscreened_plasma_energy_of_free_electrons_eV": 4.4, "least_unscreened_plasma_energy_over_polarisations_eV": 2.34, "polarisation_of_plasmon_and_onset": "along a", "lowest_plasmon_eV": 12.0, "interband_onset_eV": null, "reflectance_percent": {"450 nm": 45, "550 nm": 52, "633 nm": 67, "650 nm": 67}, "permittivity_at_633_nm": {"ε1": -9.9, "ε2": 11}, "dip_in_reflectance": {"wavelength_nm": 490, "reflectance_percent": 43}, "interband_ε2": {"0.5 eV": 44, "0.75 eV": 40, "1 eV": 41, "1.25 eV": 25, "1.5 eV": 21, "2 eV": 10, "3 eV": 11, "5 eV": 4.1}, "plasmonic_quality_−ε1/ε2_at_633_nm": 0.86, "colour_CIELAB": {"L*": 78, "a*": 10, "b*": 9, "C*": 13}, "sunlight_absorbed_by_an_opaque_piece_percent": 38, "daylight_through_a_10_nm_film_percent": 42, "width_of_hyperbolic_range_eV": 0.0, "absorption_of_a_small_sphere_in_water_um2_per_um3": {"400 to 700 nm": 24, "700 to 1350 nm": 5.1}, "mean_interband_ε2_from_800_to_2500_nm": 34}, "ground_state": {"method": "r²SCAN", "program": "dft", "energy_above_hull_meV_per_atom": 15, "magnetic_order": "none"}, "notes_on_the_results": {"notes": ["The free electrons' plasma energy is 4.40 eV (5.2 along a, 2.3 along b and 5.1 along c). The plasmon is given for light polarised along a, where the crystal conducts best. That polarisation's ε₁ first rises through zero at 7.52 eV, but with an ε₂ of 3.4 that is too damped to count as a plasmon. With such a loss a zero counts only if its width is under a fifth of its energy, and this one's width is 3.76 eV. The lowest zero that is sharp, or has little loss, is the plasmon at 12.00 eV.", "Up to 8 eV, the mean ε₂ of the transitions between bands has a local peak of 11 at 2.9 eV. For light polarised along a, the ε₂ of the transitions between bands is already over 1 at 0.3 eV, the lowest energy that is looked at, so no onset is given. A clear window, in which it stays under 1 just above the plasmon, is looked for only where the plasmon lies under 5 eV.", "At 633 nm, by axis, ε is −14 + 13i along a, −4.4 + 13i along b and −11 + 8.3i along c. Depending on the polarisation, it reflects 73% along a, 54% along b and 72% along c, a contrast of 18 points by the unrounded values.", "Between 0.5 and 5 eV, a small sphere of it in water absorbs with its most prominent peak at 2.31 eV, where its cross-section for each volume is 29 μm² per μm³ and ε is −2.9 + 5.6i for the polarisation that absorbs most. By 5 eV that cross-section has risen further, to 102. The sphere's plasmon needs ε₁ near −3.5 and a small ε₂.", "From 2.21 eV to 3.26 eV, ε₁ is negative for one polarisation and positive for another, and that is the widest of several such stretches. But to count as hyperbolic it has to be larger in size than ε₂ in both, and no such range is 0.05 eV wide. Within that stretch it comes nearest at 2.52 eV, where ε is −4.5 + 9.1i along a, 2.6 + 11i along b and 0.76 + 7.0i along c."]}, "run_times": {"this_property": ["r²SCAN single point with independent-particle optics (8 atoms, 400 k-points, 200-point k-mesh for the optics, 121 bands, k·p interpolation between the k-points): 2.0 min on 4 vCPUs (AMD EPYC)."]}}